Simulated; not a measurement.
{"formula": "CaPbAc2O6", "space_group": "P2_1/c", "property": "Bader charges", "method": {"name": "r²SCAN, with Bader's analysis of the density", "program": "our DFT code", "known_error": "In our tests on over 100 crystals, our DFT code's and VASP's mean charges of an element differed by 0.01 e in the median, and by about 0.3 e at most, in perchlorates, where our DFT code's match a calculation with all the electrons."}, "notes": ["A Bader charge is not an oxidation state: in a salt it's usually smaller, and in an alloy it also counts how the atoms share the space.", "Our own script averages the atoms' charges, and gives any maximum of the density on a bond between two like atoms of a non-metal or metalloid to those atoms.", "The values leave out spin–orbit coupling.", "The remaining notes are on the crystal's structure and ground state.", "The gap in r²SCAN is typically 20 to 30% too narrow, by our tests."], "values": {"mean_charges_e": {"Ca": 1.56, "Pb": 2.07, "Ac": 2.27, "O": -1.36}, "mean_basin_volumes_Å3": {"Ca": 11.1, "Pb": 13.5, "Ac": 21.9, "O": 14.8}}, "structure": {"cell": {"a": 5.96, "b": 6.177, "c": 10.421, "beta": 124.87}, "sites": [["Ca", "2a", 0, 0, 0], ["Pb", "2d", 0.5, 0, 0.5], ["Ac", "4e", 0.264, 0.0529, 0.7494], ["O", "4e", 0.1467, 0.0458, 0.258], ["O", "4e", 0.2623, 0.6926, 0.0564], ["O", "4e", 0.3722, 0.2076, 0.0617]], "relaxed_in": "r²SCAN", "starting_structure": "a calculated one from the Alexandria database"}, "ground_state": {"method": "r²SCAN", "program": "our DFT code", "energy_above_hull_meV_per_atom": 0, "magnetic_order": "none"}, "run_times": {"this_property": ["Our DFT code, r²SCAN single point with Bader charges (20 atoms, 120 k-points): 21 s on 16 vCPUs (Intel Xeon)."]}}